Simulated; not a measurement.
{"material": "YIr₂ on AlGaN₂(10-10)", "family": "contacts to nitride semiconductors", "design": {"semiconductor": "AlGaN2", "face": "(10-10)", "contact": "YIr2"}, "name": "YIr₂ on AlGaN₂(10-10)", "semiconductor": "AlGaN2", "semiconductor_face": "(10-10)", "contact": "YIr2", "contact_structure": "relaxed from COD 2310885", "contact_space_group": "Fd-3m", "spin": "none, so any magnetic order is left out", "terminating_element": null, "segregated_element": null, "method": "Periodic cells of alternating semiconductor and contact, each with two interfaces and its own orientation of the contact, which takes the strain. The learned potential PET-MAD chose each cell's endings and arrangement. Our DFT code then relaxed all but the semiconductor's middle in r²SCAN (PAW, 480 eV). A barrier joins r²SCAN's Fermi level to the bulk's HSE06 band edges through the electrostatic potential in that middle, with spin–orbit coupling in the valence edge. It is the named face's, and the interface energy is the mean of that face's and the opposite one's. The interface energy is against the bulk semiconductor and the strained contact, whose strain energy is the learned potential's, at the chemical potentials given, which are in the middle of any range that is left free, and against the pure element for any added atoms. That with no reservoir has each cell at the potentials that favour it least, of those that the two crystals allow with the difference between the two mixed elements held as given. A relaxation has settled once its forces are under 0.12 eV/Å and the next step promises under 0.03 eV, or once they are under 0.35 eV/Å and two steps have gained under 0.03 eV.", "check_against_measurements": {"summary": "This method failed its comparison with measurements on such contacts. Against published electron barriers of 13 contacts on GaN and AlN, it was 1.16 eV off (root mean square), though studies of n-type and p-type layers differ by more than that among themselves. Within one study, the difference between two contacts was 1.00 eV off, which is worse than the 0.42 eV of predicting none. AlGaN₂, BN, most compounds and interface energies are unchecked. That comparison came before the search was made to favour stoichiometric faces, and a rerun of most of its cases was still worse than predicting none. The calculated gaps of GaN and AlN are 3.15 and 5.61 eV, against a measured 3.43 (Liu et al., MRS Proceedings) and 6.02 (Physical Review B 82, 075208, 2010). So these values are this method's, and aren't known to be a real contact's.", "properties": {}}, "notes": ["this face is nonpolar, but the ordered crystal's two sides differ, so the barrier is one side's, and is rough, as the potential's slope in the semiconductor's middle is followed in a straight line to the face", "every interface is clean and at 0 K; the search lets the outer 3 to 4 Å of each crystal mix, which for a reactive metal can take up most or all of the contact, as that may be only 11 Å thick", "the search is short and can miss the lowest arrangement, and the barriers have no image lowering or band bending", "the k-mesh is shifted to leave out the zone's centre, so states at a band's very edge aren't sampled; a negative barrier means that the Fermi level lies in the band, and its size is rough", "VASP supplied the band edges' small steps from the k-mesh to the true extrema, and the spin–orbit shift", "the two mixed elements' chemical potentials differ as the energies of formation of AlN and GaN do, or as nearly as the contact allows", "in choosing the cells, any more or less N than a stoichiometric face has was priced at whichever end of the semiconductor's range of chemical potentials favours it least", "AlGaN₂ is an ordered crystal, which stands for the alloy with equal parts"], "caution": "Some of these results are doubtful; see the notes after them.", "electron_barrier_eV": 2.64, "hole_barrier_eV": 1.54, "hse06_band_gap_eV": 4.18, "interface_energy_J_per_m2": 1.16, "interface_energy_with_no_reservoir_J_per_m2": 2.37, "values_are": "means over the cells", "cells_without_a_result": 0, "barrier_standard_error_eV": 0.27, "barrier_standard_error_is": "from the 0.27 eV by which such a contact's cells usually scatter", "chemical_potentials_against_the_elements_eV": {"Al": -2.6, "Ga": -0.65, "N": -0.65, "Y": -1.33, "Ir": -0.66}, "cells": [{"contact_face": "(111)", "contact_strains_percent": [2.2, -4.4], "area_angstrom2": 48.1, "formula": "Al24Ga25Ir25N51Y17", "electron_barrier_eV": 2.64, "hole_barrier_eV": 1.54, "interface_energy_J_per_m2": 1.16, "rough_electron_barrier_at_the_opposite_face_eV": 1.26, "k_mesh": [6, 4, 1], "largest_force_eV_per_angstrom": 0.12, "relaxation_settled": true, "thickest_mixed_layer_angstrom": 2.6, "contact_atoms": 42, "contact_atoms_over_3.6_angstrom_from_the_semiconductors": 27, "structure_from_the_learned_potential": {"lattice_angstrom": [[0.0, 5.098, 0.0], [-9.436, 0.0, 0.0], [2.939, -2.24, 39.264]], "species": ["Ir", "Ir", "Ir", "Ir", "Ir", "Ir", "Y", "Ga", "Y", "Ir", "Y", "N", "Y", "N", "N", "Ga", "Y", "Al", "Al", "N", "N", "Al", "N", "N", "N", "N", "Ga", "Ga", "Ga", "Al", "N", "Al", "N", "Al", "N", "Ga", "N", "Ga", "N", "Ga", "N", "Al", "N", "Al", "N", "Al", "N", "Ga", "N", "Ga", "N", "Ga", "N", "Al", "N", "Al", "N", "Al", "N", "Ga", "N", "Ga", "N", "Ga", "N", "Al", "N", "Al", "N", "Al", "N", "Ga", "N", "Ga", "N", "Ga", "N", "Al", "N", "Al", "N", "Al", "N", "Ga", "N", "Ga", "N", "Ga", "N", "Al", "N", "Al", "N", "Al", "N", "N", "Ga", "N", "N", "Ga", "Ga", "N", "Al", "Al", "N", "N", "Al", "N", "Ga", "N", "Ga", "N", "Y", "Y", "Ir", "Ir", "Y", "Y", "Ir", "Ir", "Ir", "Ir", "Ir", "Ir", "Y", "Y", "Ir", "Ir", "Y", "Y", "Ir", "Ir", "Ir", "Ir", "Ir", "Ir", "Y", "Y", "Ir", "Ir", "Y", "Y"], "cartesian_positions_angstrom": [[-5.443, 3.689, -14.825], [-0.656, 1.16, -14.647], [-3.013, 2.441, -14.614], [-7.788, 4.962, -14.592], [-5.434, 1.116, -14.552], [-0.773, 3.716, -14.276], [-7.81, 2.462, -13.214], [-4.64, 2.616, -12.761], [-2.709, 5.135, -12.575], [-9.194, 5.054, -12.221], [-6.165, 5.042, -11.844], [-1.551, 0.534, -10.657], [-0.366, 2.418, -10.627], [-7.92, 0.862, -10.521], [-4.505, 0.294, -10.458], [-6.984, 2.595, -10.378], [-3.629, 2.277, -10.244], [-1.588, 5.07, -8.796], [-7.881, 5.153, -8.742], [-1.616, 3.15, -8.768], [-7.859, 3.233, -8.73], [-4.72, 5.009, -8.64], [-4.696, 3.144, -8.509], [-0.023, 0.572, -7.804], [-3.117, 0.572, -7.762], [-6.315, 0.557, -7.765], [-0.014, 2.541, -7.719], [-6.281, 2.514, -7.665], [-3.088, 2.532, -7.578], [-6.299, 0.006, -5.911], [-6.302, 3.212, -5.895], [-3.138, 0.023, -5.902], [-3.132, 3.235, -5.855], [-9.439, 0.019, -5.93], [-9.439, 3.215, -5.942], [-7.864, 2.55, -4.994], [-7.864, 0.584, -4.994], [-4.718, 2.55, -4.994], [-4.718, 0.584, -4.994], [-1.573, 2.55, -4.994], [-1.573, 0.584, -4.994], [-4.718, 0.012, -3.178], [-4.718, 3.217, -3.178], [-1.573, 0.012, -3.178], [-1.573, 3.217, -3.178], [-7.864, 0.012, -3.178], [-7.864, 3.217, -3.178], [-6.291, 2.55, -2.27], [-6.291, 0.584, -2.27], [-3.145, 2.55, -2.27], [-3.145, 0.584, -2.27], [-9.436, 2.55, -2.27], [-9.436, 0.584, -2.27], [-3.145, 0.012, -0.454], [-3.145, 3.217, -0.454], [-9.436, 0.012, -0.454], [-9.436, 3.217, -0.454], [-6.291, 0.012, -0.454], [-6.291, 3.217, -0.454], [-4.718, 2.55, 0.454], [-4.718, 0.584, 0.454], [-1.573, 2.55, 0.454], [-1.573, 0.584, 0.454], [-7.864, 2.55, 0.454], [-7.864, 0.584, 0.454], [-1.573, 0.012, 2.27], [-1.573, 3.217, 2.27], [-7.864, 0.012, 2.27], [-7.864, 3.217, 2.27], [-4.718, 0.012, 2.27], [-4.718, 3.217, 2.27], [-3.145, 2.55, 3.178], [-3.145, 0.584, 3.178], [-9.436, 2.55, 3.178], [-9.436, 0.584, 3.178], [-6.291, 2.55, 3.178], [-6.291, 0.584, 3.178], [-9.436, 0.012, 4.994], [-9.436, 3.217, 4.994], [-6.291, 0.012, 4.994], [-6.291, 3.217, 4.994], [-3.145, 0.012, 4.994], [-3.145, 3.217, 4.994], [-1.57, 2.558, 5.922], [-1.568, 0.587, 5.911], [-7.868, 2.551, 5.89], [-7.872, 0.59, 5.891], [-4.714, 2.552, 5.895], [-4.716, 0.59, 5.896], [-7.884, 5.114, 7.698], [-7.881, 3.222, 7.695], [-4.713, 5.117, 7.711], [-4.703, 3.221, 7.704], [-1.562, 5.116, 7.729], [-1.561, 3.216, 7.761], [-6.318, 0.603, 8.562], [-6.295, 2.558, 8.57], [-3.125, 0.592, 8.618], [-0.001, 0.596, 8.669], [-3.153, 2.553, 8.659], [-9.41, 2.562, 8.671], [-6.298, 3.262, 10.347], [-6.338, 5.136, 10.366], [-3.172, 5.116, 10.428], [-3.223, 3.227, 10.474], [-9.28, 3.238, 10.491], [-9.384, 5.127, 10.487], [-4.758, 0.646, 11.135], [-4.824, 2.579, 11.366], [-7.847, 0.606, 11.419], [-7.711, 2.583, 11.456], [-1.575, 0.398, 11.478], [-1.516, 2.797, 11.79], [-4.944, 0.199, 13.261], [-1.92, 0.25, 13.538], [-6.336, 2.819, 13.657], [-8.272, 0.298, 13.717], [-3.333, 2.75, 14.488], [-0.922, 4.044, 15.567], [-8.105, 2.79, 15.649], [-3.358, 0.2, 15.918], [-5.756, 1.476, 15.868], [-1.028, 1.487, 15.857], [-5.768, 4.022, 15.983], [-8.116, 0.233, 17.304], [-3.389, 2.768, 17.608], [-4.94, 0.254, 18.075], [-0.211, 2.807, 17.989], [-6.542, 2.785, 18.601], [-1.715, 0.22, 18.549], [-4.118, 4.062, 20.219], [-8.821, 1.508, 20.168], [-4.109, 1.51, 20.269], [-8.823, 4.055, 20.318], [-6.479, 0.238, 20.256], [-1.738, 2.782, 20.226], [-6.485, 2.757, 21.938], [-1.696, 0.217, 21.852], [-3.312, 2.818, 22.42], [-7.981, 0.238, 22.495], [-4.849, 0.201, 22.914], [-0.119, 2.756, 23.141]]}, "structure_relaxed_in_r2scan": {"lattice_angstrom": [[0.0, 5.098, 0.0], [-9.436, 0.0, 0.0], [2.712, -2.194, 39.359]], "species": ["Ir", "Ir", "Ir", "Ir", "Ir", "Ir", "Y", "Ga", "Y", "Ir", "Y", "N", "Y", "N", "N", "Ga", "Y", "Al", "Al", "N", "N", "Al", "N", "N", "N", "N", "Ga", "Ga", "Ga", "Al", "N", "Al", "N", "Al", "N", "Ga", "N", "Ga", "N", "Ga", "N", "Al", "N", "Al", "N", "Al", "N", "Ga", "N", "Ga", "N", "Ga", "N", "Al", "N", "Al", "N", "Al", "N", "Ga", "N", "Ga", "N", "Ga", "N", "Al", "N", "Al", "N", "Al", "N", "Ga", "N", "Ga", "N", "Ga", "N", "Al", "N", "Al", "N", "Al", "N", "Ga", "N", "Ga", "N", "Ga", "N", "Al", "N", "Al", "N", "Al", "N", "N", "Ga", "N", "N", "Ga", "Ga", "N", "Al", "Al", "N", "N", "Al", "N", "Ga", "N", "Ga", "N", "Y", "Y", "Ir", "Ir", "Y", "Y", "Ir", "Ir", "Ir", "Ir", "Ir", "Ir", "Y", "Y", "Ir", "Ir", "Y", "Y", "Ir", "Ir", "Ir", "Ir", "Ir", "Ir", "Y", "Y", "Ir", "Ir", "Y", "Y"], "cartesian_positions_angstrom": [[-5.296, 3.649, -14.897], [-0.512, 1.153, -14.697], [-2.855, 2.414, -14.796], [-7.652, 4.95, -14.844], [-5.315, 1.073, -14.568], [-0.584, 3.705, -14.499], [-7.681, 2.455, -13.344], [-4.384, 2.608, -12.869], [-2.462, 5.127, -12.634], [-8.896, 4.976, -12.405], [-6.053, 5.004, -11.902], [-1.776, 0.651, -10.559], [-0.324, 2.267, -10.657], [-7.937, 0.787, -10.565], [-4.72, 0.433, -10.346], [-6.917, 2.516, -10.438], [-3.61, 2.25, -10.239], [-1.631, 5.079, -8.782], [-7.875, 5.122, -8.77], [-1.587, 3.168, -8.759], [-7.839, 3.198, -8.769], [-4.752, 5.027, -8.583], [-4.672, 3.172, -8.468], [-0.025, 0.576, -7.82], [-3.134, 0.584, -7.72], [-6.348, 0.562, -7.725], [-0.001, 2.553, -7.745], [-6.276, 2.518, -7.688], [-3.073, 2.55, -7.579], [-6.306, 0.002, -5.908], [-6.303, 3.206, -5.892], [-3.14, 0.024, -5.9], [-3.128, 3.237, -5.836], [-9.438, 0.021, -5.952], [-9.434, 3.212, -5.944], [-7.864, 2.55, -4.994], [-7.864, 0.584, -4.994], [-4.718, 2.55, -4.994], [-4.718, 0.584, -4.994], [-1.573, 2.55, -4.994], [-1.573, 0.584, -4.994], [-4.718, 0.012, -3.178], [-4.718, 3.217, -3.178], [-1.573, 0.012, -3.178], [-1.573, 3.217, -3.178], [-7.864, 0.012, -3.178], [-7.864, 3.217, -3.178], [-6.291, 2.55, -2.27], [-6.291, 0.584, -2.27], [-3.145, 2.55, -2.27], [-3.145, 0.584, -2.27], [-9.436, 2.55, -2.27], [-9.436, 0.584, -2.27], [-3.145, 0.012, -0.454], [-3.145, 3.217, -0.454], [-9.436, 0.012, -0.454], [-9.436, 3.217, -0.454], [-6.291, 0.012, -0.454], [-6.291, 3.217, -0.454], [-4.718, 2.55, 0.454], [-4.718, 0.584, 0.454], [-1.573, 2.55, 0.454], [-1.573, 0.584, 0.454], [-7.864, 2.55, 0.454], [-7.864, 0.584, 0.454], [-1.573, 0.012, 2.27], [-1.573, 3.217, 2.27], [-7.864, 0.012, 2.27], [-7.864, 3.217, 2.27], [-4.718, 0.012, 2.27], [-4.718, 3.217, 2.27], [-3.145, 2.55, 3.178], [-3.145, 0.584, 3.178], [-9.436, 2.55, 3.178], [-9.436, 0.584, 3.178], [-6.291, 2.55, 3.178], [-6.291, 0.584, 3.178], [-9.436, 0.012, 4.994], [-9.436, 3.217, 4.994], [-6.291, 0.012, 4.994], [-6.291, 3.217, 4.994], [-3.145, 0.012, 4.994], [-3.145, 3.217, 4.994], [-1.57, 2.556, 5.928], [-1.568, 0.588, 5.904], [-7.868, 2.549, 5.895], [-7.871, 0.59, 5.886], [-4.714, 2.549, 5.897], [-4.716, 0.59, 5.889], [-7.883, 5.111, 7.701], [-7.88, 3.221, 7.692], [-4.716, 5.115, 7.712], [-4.705, 3.222, 7.694], [-1.563, 5.112, 7.729], [-1.559, 3.214, 7.758], [-6.317, 0.602, 8.56], [-6.292, 2.554, 8.572], [-3.127, 0.595, 8.605], [-0.003, 0.599, 8.658], [-3.157, 2.553, 8.655], [-9.407, 2.562, 8.678], [-6.293, 3.262, 10.332], [-6.338, 5.137, 10.374], [-3.177, 5.123, 10.419], [-3.217, 3.235, 10.453], [-9.282, 3.238, 10.498], [-9.391, 5.13, 10.48], [-4.759, 0.658, 11.141], [-4.822, 2.616, 11.406], [-7.858, 0.606, 11.414], [-7.683, 2.593, 11.481], [-1.581, 0.414, 11.467], [-1.533, 2.799, 11.776], [-4.911, 0.268, 13.278], [-1.93, 0.272, 13.538], [-6.354, 2.867, 13.686], [-8.281, 0.293, 13.682], [-3.329, 2.825, 14.518], [-0.985, 4.109, 15.747], [-8.111, 2.823, 15.616], [-3.352, 0.266, 15.936], [-5.754, 1.558, 15.918], [-0.994, 1.538, 15.754], [-5.765, 4.083, 15.969], [-8.127, 0.275, 17.259], [-3.378, 2.814, 17.638], [-4.926, 0.285, 18.078], [-0.218, 2.823, 17.973], [-6.556, 2.822, 18.6], [-1.704, 0.261, 18.585], [-4.086, 4.1, 20.218], [-8.821, 1.521, 20.19], [-4.116, 1.542, 20.279], [-8.839, 4.072, 20.276], [-6.477, 0.26, 20.253], [-1.73, 2.799, 20.21], [-6.55, 2.776, 21.906], [-1.712, 0.232, 21.869], [-3.334, 2.83, 22.418], [-8.0, 0.245, 22.465], [-4.906, 0.217, 22.871], [-0.194, 2.776, 23.158]]}}], "notes_on_the_results": {"notes": ["in its cell the two crystals have mixed, so the interface isn't abrupt: the barrier there is that of the mixed layer found, and not of the contact's own crystal and face, and the interface energy includes the heat of that reaction, as far as this thin cell and short search let it go", "the search could add or remove atoms at the chemical potentials given, as if from a reservoir, and the interface energy includes what that gained; had the two crystals been their only source, with pure elements left over or the alloy's proportions shifted, the same cells would give 2.37 J/m², or less if those elements reacted in turn"]}, "run_times": ["structure search with the learned potential PET-MAD (142 atoms): 540 s on 16 vCPUs (Intel Xeon).", "r²SCAN relaxation in our DFT code (142 atoms): 498 s on 16 vCPUs (AMD EPYC).", "r²SCAN single point in our DFT code (142 atoms): 734 s on 16 vCPUs (AMD EPYC)."]}